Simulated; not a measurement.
{"formula": "SnS", "space_group": "Cmc2_1", "property": "surface energy and band edges", "of": {"face": "(1 5 0)", "termination": "S, with Sn at 0.66 Å and S at 1.99 Å beneath it as cut"}, "method": {"name": "r²SCAN+rVV10 on a slab, with HSE06 for the band edges that are marked so", "program": "dft", "known_error": "In our tests on ten faces, ionisation energies were on average 0.4 eV off in HSE06 and 0.8 in r²SCAN, and up to 1.1 and 1.7 too low (MgO), and seven faces' affinities 0.3 and 0.4 eV off on average, and up to 0.9 and 1.2; the surface energy is untested."}, "notes": ["Layers, chains or molecules can stay where the learned potential left them, with forces under the limit, so the outer atoms' moves are unsure.", "The cut isn't flat, but goes round some atoms.", "The cut breaks 4.0 Sn–S (2.66 Å) bonds per nm², besides 4.0 Sn–S (3.30 Å) contacts, for the two new faces together.", "The slab is bare and stoichiometric. A learned potential (PET-OMat) chose its cut and starting positions, from which r²SCAN+rVV10 relaxed it, with its middle held. A reconstruction may have been missed.", "The values leave out spin–orbit coupling.", "The remaining notes are on the crystal's structure and ground state.", "A real form can lie above another if it is made at high pressure or temperature. DFT can also misrank two forms, as r²SCAN puts rutile above anatase, and hcp Co above bcc."], "caution": "The crystal's structure or ground state is in some doubt; see the notes after the results.", "values": {"surface_energy_J_per_m2": 0.47, "ionisation_energy_eV": 5.2, "electron_affinity_eV": 4.11, "ionisation_energy_hse06_eV": 5.31, "electron_affinity_hse06_eV": 3.91, "gap_at_face_eV": 1.09, "tensile_surface_stress_averaged_over_directions_N_per_m": 0.4, "outer_atoms_move_out_from_slab_middle_A": {"S": 0.0}}, "measured": ["Measured on SnS (Pnma): electron affinity 3.65 eV (single crystal, 300 K, XPS and IPES).", "Measured on SnS (Pnma): ionisation energy 4.71 eV (single crystal, 300 K, XPS)."], "structure": {"cell": {"a": 3.977, "b": 11.472, "c": 4.328}, "sites": [["Sn", "4a", 0, 0.1212, 0], ["S", "4a", 0, 0.3451, 0.103]], "relaxed_in": "r²SCAN+rVV10", "starting_structure": "a calculated one from the Alexandria database", "slab": {"atoms": 40, "thickness_A": 19.9, "surface_cell": {"a": 4.33, "b": 11.48, "gamma": 90.0}}}, "ground_state": {"method": "r²SCAN+rVV10", "program": "dft", "energy_above_hull_meV_per_atom": 7, "magnetic_order": "none"}, "notes_on_the_results": {"notes": ["Another cut of this face gives 0.45 J/m².", "The remaining notes are on the crystal's structure and ground state.", "The crystal lies 7 meV per atom above another structure of this formula, a measured one (COD 8104281) in space group Pnma.", "At its size, the gap in r²SCAN+rVV10 is typically 20 to 40% too narrow, by our tests, and can be under half the real one."]}, "run_times": {"this_property": ["The learned potential PET-OMat, first guess at the structure, which DFT may not use (4 atoms): 8 s on 4 vCPUs (AMD EPYC).", "The learned potential PET-OMat, screening and relaxations of candidate slabs, 3 runs (at most 128 atoms): from 50 s (1 face) to 1.7 min (12 faces) on 16 vCPUs (AMD EPYC), summing to 3.3 min.", "r²SCAN+rVV10 relaxation in a fixed cell (12 atoms, 20 k-points, cell with vacuum, 4 steps): 20 s on 4 vCPUs (AMD EPYC).", "r²SCAN+rVV10 relaxation in a fixed cell, 7 runs (cell with vacuum): from 10 s (16 atoms, 20 k-points, 4 steps) to 34 s (40 atoms, 8 k-points, 5 steps) on 16 vCPUs (AMD EPYC), summing to 2.9 min.", "r²SCAN+rVV10 single point, 9 runs: from 5 s (4 atoms, 135 k-points) to 28 s (28 atoms, 6 k-points, cell with vacuum) on 4 vCPUs (AMD EPYC), summing to 2.2 min.", "r²SCAN+rVV10 single point, 6 runs (cell with vacuum): from 12 s (24 atoms, 15 k-points) to 22 s (32 atoms, 15 k-points) on 16 vCPUs (AMD EPYC), summing to 98 s.", "r²SCAN+rVV10 single point with band energies, 4 runs (cell with vacuum): from 16 s (16 atoms, 30 k-points, bands at 39 k-points) to 45 s (40 atoms, 10 k-points, bands at 21 k-points) on 16 vCPUs (AMD EPYC), summing to 2.4 min.", "r²SCAN+rVV10 single point with band energies, 2 runs (4 atoms, bands at 1 k-point): 5 s (72 k-points) and 7 s (300 k-points) on 4 vCPUs (AMD EPYC).", "HSE06 single point with band energies (4 atoms, 300 k-points, bands at 9 k-points): 24 s on 16 vCPUs (AMD EPYC).", "HSE06 single point, 4 runs (cell with vacuum): from 15 s (12 atoms, 12 k-points) to 70 s (28 atoms, 6 k-points) on 16 vCPUs (AMD EPYC), summing to 3.1 min.", "Together these used 3.9 vCPU-hours.", "These runs were for 4 cuts of its faces together."]}}